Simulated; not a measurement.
{"formula": "BaAg2Sn2", "space_group": "I4/mmm", "property": "shifts of the vibrations at Γ with pressure", "method": {"name": "harmonic modes at Γ, from force constants by perturbation theory in r²SCAN, in cells with 2% less and more volume, with the shape and atoms relaxed", "program": "The DFT code, with our own scripts for the modes and their slopes", "known_error": "In our only test on a metal, Sb, the slope was nearly twice the measured one, while in 14 insulators without moments, half of 62 measured slopes, all under 10 cm⁻¹ per GPa, were met within 0.4."}, "notes": ["A Grüneisen parameter is −d ln ν/d ln V, and a slope is that times the frequency over the bulk modulus, both at zero pressure and 0 K.", "Under 50 cm⁻¹ neither a Grüneisen parameter nor a slope counts as a value, since a small error in the forces can change them much.", "In our tests, two codes' Grüneisen parameters differed by up to 0.15 for lines above 170 cm⁻¹, and mostly by up to 0.4 for those from 90 to 150, and none under 90 was compared. For a line near 90 cm⁻¹ that pressure softens fast, they were −5.9 and −4.4.", "In our tests on 20 non-magnetic metals in r²SCAN, 1.5 times the k-points along each axis changed the highest line's Grüneisen parameter by 3% or less in 18, and by 10 and 14% in the other two.", "The k-points can move a metal's low modes far: in our tests a denser mesh raised one by half in one metal, and made a large imaginary one real in another.", "The values leave out spin–orbit coupling."], "caution": "Some of these results are doubtful; see the notes after them.", "values": {"highest_mode_slope_cm-1_per_GPa": 6.2, "highest_mode_gruneisen_parameter": 2.2, "least_gruneisen_parameter_of_modes_from_50_cm-1": 2.0, "modes": [{"frequency_cm-1": 16, "symmetry": "Eg", "allowed_in": "Raman", "gruneisen_parameter": null, "slope_cm-1_per_GPa": null, "kinetic_energy_and_motion": "Ag 60%, Sn 40%"}, {"frequency_cm-1": 82, "symmetry": "B1g", "allowed_in": "Raman", "gruneisen_parameter": 2.5, "slope_cm-1_per_GPa": 3.8, "kinetic_energy_and_motion": "Ag 100%"}, {"frequency_cm-1": 82, "symmetry": "A2u", "allowed_in": "infrared", "gruneisen_parameter": 2.2, "slope_cm-1_per_GPa": 3.3, "kinetic_energy_and_motion": "Ba 76%, Sn 18%"}, {"frequency_cm-1": 89, "symmetry": "Eu", "allowed_in": "infrared", "gruneisen_parameter": 2.1, "slope_cm-1_per_GPa": 3.4, "kinetic_energy_and_motion": "Ba 72%, Ag 26%"}, {"frequency_cm-1": 119, "symmetry": "A2u", "allowed_in": "infrared", "gruneisen_parameter": 2.0, "slope_cm-1_per_GPa": 4.3, "kinetic_energy_and_motion": "Ag 58%, Sn 41%"}, {"frequency_cm-1": 133, "symmetry": "Eu", "allowed_in": "infrared", "gruneisen_parameter": 2.0, "slope_cm-1_per_GPa": 5.0, "kinetic_energy_and_motion": "Sn 57%, Ag 37%"}, {"frequency_cm-1": 142, "symmetry": "Eg", "allowed_in": "Raman", "gruneisen_parameter": 2.0, "slope_cm-1_per_GPa": 5.2, "kinetic_energy_and_motion": "Sn 60%, Ag 40%"}, {"frequency_cm-1": 151, "symmetry": "A1g", "allowed_in": "Raman", "gruneisen_parameter": 2.2, "slope_cm-1_per_GPa": 6.2, "kinetic_energy_and_motion": "Sn 100%"}], "bulk_modulus_GPa": 54, "percent_change_of_axes_for_1_percent_of_volume": {"a": 0.36, "c": 0.29}}, "structure": {"cell": {"a": 4.85, "c": 11.504}, "sites": [["Ba", "2a", 0, 0, 0], ["Ag", "4d", 0, 0.5, 0.25], ["Sn", "4e", 0, 0, 0.3746]], "relaxed_in": "r²SCAN", "starting_structure": "a measured one from the Crystallography Open Database"}, "ground_state": {"method": "r²SCAN", "program": "dft", "energy_above_hull_meV_per_atom": 0, "magnetic_order": "none"}, "notes_on_the_results": {"notes": ["If it's really a metal, free electrons largely hide the infrared lines.", "The lowest frequency is too near zero to tell whether the crystal would distort, since for such a vibration a real one under 20 cm⁻¹ can't be told from an imaginary one.", "A separate calculation of its harmonic spectrum, by frozen waves, found no imaginary mode at its own wavevectors.", "The remaining notes are on the crystal's structure and ground state.", "Learned potentials relaxed some other structures of this formula and put them higher, and DFT didn't calculate them, so one may still be lower."]}, "run_times": {"this_property": ["r²SCAN relaxation in a fixed cell, 7 runs (5 atoms, 600 k-points): from 11 s (2 steps) to 17 s (3 steps) on 4 vCPUs (AMD EPYC), summing to 99 s.", "r²SCAN DFPT Γ-point phonons with their ground state, 3 runs (5 atoms, 600 k-points): 1.8 to 2.0 min each on 16 vCPUs (AMD EPYC), summing to 5.8 min.", "Together these used 99 vCPU-minutes."]}}